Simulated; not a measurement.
{"formula": "ZnFeO(PO4)", "space_group": "Cc", "property": "Bader charges", "method": {"name": "r²SCAN+U (U = 2.5 eV on Fe), with Bader's analysis of the density", "program": "our DFT code", "known_error": "In our tests on over 100 crystals, our DFT code's and VASP's mean charges of an element differed by 0.01 e in the median, and by about 0.3 e at most, in perchlorates, where our DFT code's match a calculation with all the electrons."}, "notes": ["Sites are numbered by element in the order of the structure's list, and are given only where an element's atoms differ by 0.05 e or more.", "A Bader charge is not an oxidation state: in a salt it's usually smaller, and in an alloy it also counts how the atoms share the space.", "Our own script averages the atoms' charges, and gives any maximum of the density on a bond between two like atoms of a non-metal or metalloid to those atoms.", "The remaining notes are on the crystal's structure and ground state.", "In our tests on oxides, the gap in r²SCAN with a U missed measured ones by 0.5 eV on average, and was about as often too wide as too narrow.", "r²SCAN+U can choose the wrong magnetic order, or give one to a crystal that really has none."], "values": {"mean_charges_e": {"Zn": 1.39, "Fe": 2.02, "P": 3.87, "O": -1.45}, "charges_of_unlike_sites_e": {"O1": -1.21, "O2": -1.53, "O3": -1.5, "O4": -1.5, "O5": -1.53}, "mean_basin_volumes_Å3": {"Zn": 10.8, "Fe": 7.6, "P": 2.9, "O": 14.3}}, "structure": {"cell": {"a": 7.364, "b": 8.032, "c": 7.07, "beta": 117.69}, "sites": [["Zn", "4a", 0, 0.188, 0], ["Fe", "4a", 0.002, 0.495, 0.2713], ["P", "4a", 0.0026, 0.1402, 0.5211], ["O", "4a", 0.0026, 0.4178, 0.0199], ["O", "4a", 0.0228, 0.2494, 0.355], ["O", "4a", 0.1828, 0.0135, 0.6231], ["O", "4a", 0.3208, 0.4847, 0.9152], ["O", "4a", 0.4831, 0.2532, 0.1912]], "relaxed_in": "r²SCAN+U (U = 2.5 eV on Fe)", "starting_structure": "a calculated one from the Alexandria database"}, "ground_state": {"method": "r²SCAN+U", "program": "our DFT code", "energy_above_hull_meV_per_atom": 38, "magnetic_order": "antiferromagnetic"}, "run_times": {"this_property": ["Our DFT code, r²SCAN+U single point with Bader charges (32 atoms, 120 k-points, spin-polarised): 66 s on 16 vCPUs (AMD EPYC)."]}}